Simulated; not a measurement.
{"series": "Ti_ad in monolayer WS₂", "what_changes": "the biaxial strain", "about": "These values are gathered from the members' own records, and the series may have further members that aren't given here. A pair of members is compared in the methods that have both. The methods disagree on it if two put it in opposite orders, each by more than any stated margin, and it's otherwise too close to tell if one is within that margin. Signs are counted likewise. A percentage is null where the mean size is within the margin. Agreement between methods doesn't show that they're right.", "quantities": [{"quantity": "the neutral defect's formation energy, with every element from its own phase, in eV", "methods_and_checks": ["Plane-wave DFT, of single defects or pairs in free-standing monolayers, in cells of 72 to 252 sites at Γ, with no spin–orbit coupling. Each charge's lowest shape and spin was searched for, and charged cells are corrected to a lone defect. HSE06, r²SCAN+rVV10 and rev-vdW-DF2 are relaxed on their own lattices. The screened hybrid, whose exact exchange follows the sheet's screening, is a single point on HSE06's structure. X_Y is X on a site of Y, v a vacancy, ad an adatom and i an interstitial. The levels missed their lab check, by about 15% of the gap against 12 that were measured on substrates, and ordered those no better than chance. HSE06's type of doping was right in 24 of 26 cases. No formation energy was checked against a measurement."], "members": [{"member": "-2%", "note": "At the charge 0 the same atoms were 0.8 eV lower as another defect, in HSE06, which isn't counted.", "HSE06": 2.9, "r²SCAN+rVV10": 3.03, "rev-vdW-DF2": 3.22}, {"member": "0%", "note": "At the charge 0 the same atoms were 0.7 eV lower as another defect, in HSE06, which isn't counted.", "HSE06": 2.86, "r²SCAN+rVV10": 2.98, "rev-vdW-DF2": 3.18}, {"member": "+2%", "note": "A carrier spreads over the cell, so this value depends on the cell's size. In r²SCAN+rVV10 it moves by +0.29 eV from Γ to the zone's boundary. At the charge 0 the same atoms were 0.5 eV lower as another defect, in HSE06, which isn't counted.", "HSE06": 2.58, "r²SCAN+rVV10": 2.79, "rev-vdW-DF2": 3.2}, {"member": "+4%", "note": "A carrier spreads over the cell, so this value depends on the cell's size. In r²SCAN+rVV10 it moves by +0.34 eV from Γ to the zone's boundary. At the charge 0 the same atoms were 0.2 eV lower as another defect, in HSE06, which isn't counted.", "HSE06": 2.14, "r²SCAN+rVV10": 2.36, "rev-vdW-DF2": 2.8}], "agreement": {"margin": 0.1, "all methods": {"on_each_member's_sign": {"agree": 4, "disagree": 0}, "on_each_pair's_order": {"agree": 3, "disagree": 0, "too_close_to_tell": 3}}, "r²SCAN+rVV10 against HSE06": {"on_each_member's_sign": {"agree": 4, "disagree": 0}, "on_each_pair's_order": {"agree": 5, "disagree": 0, "too_close_to_tell": 1}, "mean_difference": 0.17, "mean_absolute_difference_as_percent_of_the_mean_size": 6.5, "mean_absolute_difference_in_changes_between_members_as_percent_of_their_mean_size": 14.8}, "rev-vdW-DF2 against HSE06": {"on_each_member's_sign": {"agree": 4, "disagree": 0}, "on_each_pair's_order": {"agree": 3, "disagree": 0, "too_close_to_tell": 3}, "mean_difference": 0.48, "mean_absolute_difference_as_percent_of_the_mean_size": 18.3, "mean_absolute_difference_in_changes_between_members_as_percent_of_their_mean_size": 51.6}}}, {"quantity": "the (+1/0) level, in eV above the middle of each method's own gap", "methods_and_checks": ["Plane-wave DFT, of single defects or pairs in free-standing monolayers, in cells of 72 to 252 sites at Γ, with no spin–orbit coupling. Each charge's lowest shape and spin was searched for, and charged cells are corrected to a lone defect. HSE06, r²SCAN+rVV10 and rev-vdW-DF2 are relaxed on their own lattices. The screened hybrid, whose exact exchange follows the sheet's screening, is a single point on HSE06's structure. X_Y is X on a site of Y, v a vacancy, ad an adatom and i an interstitial. The levels missed their lab check, by about 15% of the gap against 12 that were measured on substrates, and ordered those no better than chance. HSE06's type of doping was right in 24 of 26 cases. No formation energy was checked against a measurement."], "members": [{"member": "-2%", "note": "HSE06's gap is 2.55 eV. At the charge 0 the same atoms were 0.8 eV lower as another defect, in HSE06, which isn't counted.", "HSE06": 0.37, "screened hybrid": 0.28, "r²SCAN+rVV10": 0.19, "rev-vdW-DF2": -0.01}, {"member": "0%", "note": "HSE06's gap is 2.36 eV. At the charge 0 the same atoms were 0.7 eV lower as another defect, in HSE06, which isn't counted.", "HSE06": 0.52, "screened hybrid": 0.43, "r²SCAN+rVV10": 0.32, "rev-vdW-DF2": 0.06}, {"member": "+2%", "note": "HSE06's gap is 1.87 eV. A carrier spreads over the cell, so this is a shallow, band-like level whose depth is mostly set by the cell's size, above all in the screened hybrid. In r²SCAN+rVV10 it moves by +0.28 eV from Γ to the zone's boundary. At the charge 0 the same atoms were 0.5 eV lower as another defect, in HSE06, which isn't counted.", "HSE06": 0.44, "screened hybrid": 0.44, "r²SCAN+rVV10": 0.31, "rev-vdW-DF2": 0.29}, {"member": "+4%", "note": "HSE06's gap is 1.38 eV. A carrier spreads over the cell, so this is a shallow, band-like level whose depth is mostly set by the cell's size, above all in the screened hybrid. In r²SCAN+rVV10 it moves by +0.30 eV from Γ to the zone's boundary. At the charge 0 the same atoms were 0.2 eV lower as another defect, in HSE06, which isn't counted.", "HSE06": 0.21, "screened hybrid": 0.2, "r²SCAN+rVV10": 0.09, "rev-vdW-DF2": 0.09}], "agreement": {"margin": 0.1, "all methods": {"on_each_member's_sign": {"agree": 1, "disagree": 0, "too_close_to_tell": 3}, "on_each_pair's_order": {"agree": 1, "disagree": 0, "too_close_to_tell": 5}}, "screened hybrid against HSE06": {"on_each_member's_sign": {"agree": 4, "disagree": 0}, "on_each_pair's_order": {"agree": 3, "disagree": 0, "too_close_to_tell": 3}, "mean_difference": -0.0475, "mean_absolute_difference_as_percent_of_the_mean_size": 12.3, "mean_absolute_difference_in_changes_between_members_as_percent_of_their_mean_size": 35.0}, "r²SCAN+rVV10 against HSE06": {"on_each_member's_sign": {"agree": 3, "disagree": 0, "too_close_to_tell": 1}, "on_each_pair's_order": {"agree": 3, "disagree": 0, "too_close_to_tell": 3}, "mean_difference": -0.158, "mean_absolute_difference_as_percent_of_the_mean_size": 40.9, "mean_absolute_difference_in_changes_between_members_as_percent_of_their_mean_size": 29.0}, "rev-vdW-DF2 against HSE06": {"on_each_member's_sign": {"agree": 1, "disagree": 0, "too_close_to_tell": 3}, "on_each_pair's_order": {"agree": 1, "disagree": 0, "too_close_to_tell": 5}, "mean_difference": -0.278, "mean_absolute_difference_as_percent_of_the_mean_size": 72.1, "mean_absolute_difference_in_changes_between_members_as_percent_of_their_mean_size": 125.0}}}, {"quantity": "the (0/-1) level, in eV above the middle of each method's own gap", "methods_and_checks": ["Plane-wave DFT, of single defects or pairs in free-standing monolayers, in cells of 72 to 252 sites at Γ, with no spin–orbit coupling. Each charge's lowest shape and spin was searched for, and charged cells are corrected to a lone defect. HSE06, r²SCAN+rVV10 and rev-vdW-DF2 are relaxed on their own lattices. The screened hybrid, whose exact exchange follows the sheet's screening, is a single point on HSE06's structure. X_Y is X on a site of Y, v a vacancy, ad an adatom and i an interstitial. The levels missed their lab check, by about 15% of the gap against 12 that were measured on substrates, and ordered those no better than chance. HSE06's type of doping was right in 24 of 26 cases. No formation energy was checked against a measurement."], "members": [{"member": "-2%", "note": "HSE06's gap is 2.55 eV. At the charge 0 the same atoms were 0.8 eV lower as another defect, in HSE06, which isn't counted.", "HSE06": 1.41, "screened hybrid": 1.31, "r²SCAN+rVV10": 1.18, "rev-vdW-DF2": 1.0}, {"member": "0%", "note": "HSE06's gap is 2.36 eV. At the charge 0 the same atoms were 0.7 eV lower as another defect, in HSE06, which isn't counted.", "HSE06": 1.51, "screened hybrid": 1.41, "r²SCAN+rVV10": 1.3, "rev-vdW-DF2": 1.08}, {"member": "+2%", "note": "No such level was found in or near the gap."}, {"member": "+4%", "note": "No such level was found in or near the gap."}], "agreement": {"margin": 0.1, "all methods": {"on_each_member's_sign": {"agree": 2, "disagree": 0}, "on_each_pair's_order": {"agree": 0, "disagree": 0, "too_close_to_tell": 1}}, "screened hybrid against HSE06": {"on_each_member's_sign": {"agree": 2, "disagree": 0}, "on_each_pair's_order": {"agree": 0, "disagree": 0, "too_close_to_tell": 1}, "mean_difference": -0.1, "mean_absolute_difference_as_percent_of_the_mean_size": 6.8, "mean_absolute_difference_in_changes_between_members_as_percent_of_their_mean_size": 0.0}, "r²SCAN+rVV10 against HSE06": {"on_each_member's_sign": {"agree": 2, "disagree": 0}, "on_each_pair's_order": {"agree": 0, "disagree": 0, "too_close_to_tell": 1}, "mean_difference": -0.22, "mean_absolute_difference_as_percent_of_the_mean_size": 15.1, "mean_absolute_difference_in_changes_between_members_as_percent_of_their_mean_size": 20.0}, "rev-vdW-DF2 against HSE06": {"on_each_member's_sign": {"agree": 2, "disagree": 0}, "on_each_pair's_order": {"agree": 0, "disagree": 0, "too_close_to_tell": 1}, "mean_difference": -0.42, "mean_absolute_difference_as_percent_of_the_mean_size": 28.8, "mean_absolute_difference_in_changes_between_members_as_percent_of_their_mean_size": 20.0}}}]}